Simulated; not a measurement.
{"material": "Ag(001) on VSi-ended V₃Si(001) (A15 structure)", "family": "metal films on silicides and a germanide", "design": {"metal": "Ag(001)", "substrate": "V3Si(001):VSi"}, "interface": "Ag(001) on VSi-ended V₃Si(001) (A15 structure)", "metal_structure": "fcc", "model": "A clean film on a clean face, at 0 K. It is strained to a common cell with at least six of its atoms to a layer, and never to a smaller one or a multiple of that, even where the two lattices match, so it usually meets the face at many different sites. The work of adhesion is the work to part them, or twice the metal's surface energy if that is less. The contact angle follows from it by the Young–Dupré equation.", "method": "r²SCAN+rVV10 with PAW at 450 eV, in the DFT code. The learned potential PET-MAD searched for the face's reconstruction and the film's placing, and DFT relaxed the lowest that it found, with the ceramic's lower half held and the film's outer layers rigid. There is no dipole correction. Each material's crystal and surface energy, and an insulator's band edges, were calculated once beforehand, and aren't among this design's timed runs.", "check_against_measurements": {"summary": "No measurement of wetting was found for these crystals, so the values are unchecked. On insulating oxides and halides, the same method's changes were 0.73 J/m² off, against 0.84 for predicting none.", "properties": {}}, "warnings": ["This face's ending names its highest atoms, or an ionic crystal's highest cation, which needn't make up its whole outer plane."], "work_of_adhesion_J_per_m2": 2.59, "work_to_part_J_per_m2": 2.59, "work_to_part_before_sides_relax_J_per_m2": 2.77, "work_to_part_by_PET_MAD_J_per_m2": 2.1, "given_back_as_sides_relax_J_per_m2": {"film": 0.11, "ceramic": 0.06}, "contact_angle_degrees": 1, "metal_surface_energy_J_per_m2": 1.29, "ceramic_surface_energy_mean_of_both_faces_J_per_m2": 2.97, "first_layer_above_highest_ceramic_atom_angstrom": 2.2, "first_layer_to_nearest_ceramic_atom": {"Ag–V": {"least_angstrom": 2.56, "mean_angstrom": 2.74, "film_atoms": 13, "film_atoms_near_the_least": 11, "near_means_within_angstrom": 0.35}, "Ag–Si": {"least_angstrom": 2.46, "mean_angstrom": 2.96, "film_atoms": 13, "film_atoms_near_the_least": 5, "near_means_within_angstrom": 0.35}}, "in_the_top_angstrom_of_a_cell_of_the_bare_face": "1 Si and 3 V", "area_angstrom2": 109.0, "film_principal_strains": [0.0047, 0.0047], "angle_as_laid_between_film_shortest_in_plane_bond_and_face_shortest_repeat_degrees": 29.7, "k_mesh": [3, 3, 1], "crystals": ["V₃Si is indexed in Pm-3n, with a = 4.668 Å, as DFT relaxed it. It started from the Crystallography Open Database's entry 2300555, which PET-MAD relaxed first."], "structure_relaxed_by_PET_MAD": {"cell_angstrom": [[4.668, 9.337, 0.0], [-9.337, 4.668, 0.0], [0.0, 0.0, 27.53]], "elements": ["V", "V", "V", "V", "V", "V", "V", "V", "V", "V", "Si", "Si", "Si", "Si", "Si", "V", "V", "V", "V", "V", "V", "V", "V", "V", "V", "V", "V", "V", "V", "V", "Si", "Si", "Si", "Si", "Si", "V", "V", "V", "V", "V", "V", "V", "V", "V", "V", "V", "V", "V", "V", "V", "Si", "Si", "Si", "Si", "Si", "V", "V", "V", "V", "V", "V", "V", "V", "V", "V", "V", "V", "V", "V", "V", "Si", "Si", "Si", "Si", "Si", "V", "V", "V", "V", "V", "Ag", "Ag", "Ag", "Ag", "Ag", "Ag", "Ag", "Ag", "Ag", "Ag", "Ag", "Ag", "Ag", "Ag", "Ag", "Ag", "Ag", "Ag", "Ag", "Ag", "Ag", "Ag", "Ag", "Ag", "Ag", "Ag", "Ag", "Ag", "Ag", "Ag", "Ag", "Ag", "Ag", "Ag", "Ag", "Ag", "Ag", "Ag", "Ag", "Ag", "Ag", "Ag", "Ag", "Ag", "Ag", "Ag", "Ag", "Ag", "Ag", "Ag", "Ag", "Ag"], "positions_angstrom": [[2.381, 10.481, 13.577], [-2.376, 5.882, 13.462], [-2.276, 10.542, 13.523], [-6.966, 5.842, 13.495], [2.234, 5.853, 13.491], [-2.403, 3.492, 13.515], [-2.348, 8.125, 13.503], [-6.992, 3.503, 13.475], [-6.995, 8.17, 13.58], [2.416, 8.156, 13.463], [-4.669, 4.692, 13.556], [-4.671, 9.371, 13.567], [4.718, 9.327, 13.443], [-0.068, 4.686, 13.511], [0.023, 9.285, 13.573], [0.011, 11.652, 12.572], [-4.677, 7.031, 12.534], [-4.651, 11.656, 12.558], [-0.002, 2.343, 12.577], [-0.008, 7.008, 12.535], [-3.485, 4.657, 11.26], [-3.495, 9.34, 11.26], [-8.142, 4.671, 11.21], [1.175, 4.671, 11.263], [1.174, 9.339, 11.256], [-1.184, 4.664, 11.227], [-1.168, 9.343, 11.27], [-5.841, 4.675, 11.254], [-5.839, 9.333, 11.263], [3.491, 9.332, 11.236], [-2.329, 2.32, 11.283], [-2.338, 7.01, 11.236], [-2.326, 11.666, 11.254], [-7.01, 7.018, 11.273], [2.337, 6.996, 11.243], [-4.657, 2.333, 10.132], [-4.676, 7.007, 10.125], [-4.661, 11.669, 10.125], [0.0, 2.337, 10.133], [0.002, 7.005, 10.122], [-2.334, 1.167, 8.934], [-2.334, 5.836, 8.934], [-2.334, 10.504, 8.934], [-7.003, 5.836, 8.934], [2.334, 5.836, 8.934], [-2.334, 3.501, 8.934], [-2.334, 8.17, 8.934], [-7.003, 3.501, 8.934], [-7.003, 8.17, 8.934], [2.334, 8.17, 8.934], [-4.668, 4.668, 8.934], [-4.668, 9.337, 8.934], [0.0, 0.0, 8.934], [0.0, 4.668, 8.934], [0.0, 9.337, 8.934], [-0.0, 11.671, 7.685], [-4.668, 7.002, 7.685], [-4.668, 11.671, 7.685], [-0.0, 2.334, 7.685], [-0.0, 7.002, 7.685], [-3.548, 4.669, 6.643], [-3.548, 9.337, 6.643], [-8.217, 4.669, 6.643], [1.12, 4.669, 6.643], [1.12, 9.337, 6.643], [-1.12, 4.668, 6.643], [-1.12, 9.336, 6.643], [-5.788, 4.668, 6.643], [-5.788, 9.336, 6.643], [3.548, 9.336, 6.643], [-2.334, 2.334, 6.595], [-2.334, 7.002, 6.595], [-2.334, 11.671, 6.595], [-7.002, 7.002, 6.595], [2.334, 7.002, 6.595], [0.0, 11.671, 5.5], [-4.668, 7.002, 5.5], [-4.668, 11.671, 5.5], [0.0, 2.334, 5.5], [0.0, 7.002, 5.5], [6.402, 17.522, 15.968], [2.997, 12.07, 15.946], [0.343, 10.902, 15.566], [4.027, 16.078, 15.487], [1.506, 14.501, 15.915], [-1.13, 13.292, 15.86], [-3.602, 11.747, 15.702], [2.552, 18.578, 15.962], [0.05, 16.89, 15.442], [-2.57, 15.764, 16.022], [4.269, 9.571, 15.874], [-1.321, 19.617, 15.882], [5.455, 13.577, 15.872], [3.798, 7.598, 17.915], [4.856, 11.579, 17.998], [2.312, 10.136, 17.918], [5.933, 15.531, 17.907], [3.461, 14.118, 17.918], [0.902, 12.624, 17.924], [-1.586, 11.244, 17.875], [4.477, 18.041, 17.942], [1.989, 16.571, 17.844], [-0.5, 15.184, 17.925], [-3.062, 13.703, 17.925], [0.586, 19.098, 17.92], [-1.906, 17.704, 17.923], [6.482, 17.499, 19.992], [2.891, 12.113, 19.992], [0.378, 10.676, 19.992], [3.969, 16.063, 19.992], [1.455, 14.626, 19.992], [-1.059, 13.19, 19.992], [-3.573, 11.754, 19.992], [2.532, 18.577, 19.992], [0.018, 17.14, 19.992], [-2.495, 15.704, 19.992], [4.328, 9.599, 19.992], [-1.418, 19.654, 19.992], [5.405, 13.549, 19.992], [3.789, 7.624, 22.03], [4.866, 11.574, 22.03], [2.353, 10.138, 22.03], [5.944, 15.524, 22.03], [3.43, 14.088, 22.03], [0.916, 12.651, 22.03], [-1.598, 11.215, 22.03], [4.507, 18.038, 22.03], [1.994, 16.602, 22.03], [-0.52, 15.165, 22.03], [-3.034, 13.729, 22.03], [0.557, 19.115, 22.03], [-1.957, 17.679, 22.03]]}, "structure_relaxed_by_DFT": {"cell_angstrom": [[4.668, 9.337, 0.0], [-9.337, 4.668, 0.0], [0.0, 0.0, 27.53]], "elements": ["V", "V", "V", "V", "V", "V", "V", "V", "V", "V", "Si", "Si", "Si", "Si", "Si", "V", "V", "V", "V", "V", "V", "V", "V", "V", "V", "V", "V", "V", "V", "V", "Si", "Si", "Si", "Si", "Si", "V", "V", "V", "V", "V", "V", "V", "V", "V", "V", "V", "V", "V", "V", "V", "Si", "Si", "Si", "Si", "Si", "V", "V", "V", "V", "V", "V", "V", "V", "V", "V", "V", "V", "V", "V", "V", "Si", "Si", "Si", "Si", "Si", "V", "V", "V", "V", "V", "Ag", "Ag", "Ag", "Ag", "Ag", "Ag", "Ag", "Ag", "Ag", "Ag", "Ag", "Ag", "Ag", "Ag", "Ag", "Ag", "Ag", "Ag", "Ag", "Ag", "Ag", "Ag", "Ag", "Ag", "Ag", "Ag", "Ag", "Ag", "Ag", "Ag", "Ag", "Ag", "Ag", "Ag", "Ag", "Ag", "Ag", "Ag", "Ag", "Ag", "Ag", "Ag", "Ag", "Ag", "Ag", "Ag", "Ag", "Ag", "Ag", "Ag", "Ag", "Ag"], "positions_angstrom": [[2.378, 10.475, 13.564], [-2.374, 5.867, 13.464], [-2.3, 10.523, 13.52], [-6.958, 5.828, 13.496], [2.249, 5.856, 13.488], [-2.39, 3.488, 13.518], [-2.339, 8.153, 13.491], [-6.984, 3.476, 13.472], [-7.005, 8.161, 13.571], [2.411, 8.145, 13.461], [-4.664, 4.675, 13.52], [-4.686, 9.358, 13.513], [4.723, 9.308, 13.412], [-0.059, 4.691, 13.47], [0.027, 9.29, 13.523], [0.009, 11.655, 12.569], [-4.667, 7.01, 12.537], [-4.655, 11.651, 12.557], [0.002, 2.337, 12.594], [-0.016, 7.006, 12.533], [-3.495, 4.655, 11.242], [-3.499, 9.339, 11.242], [-8.145, 4.666, 11.201], [1.165, 4.665, 11.254], [1.168, 9.339, 11.231], [-1.185, 4.663, 11.22], [-1.166, 9.337, 11.247], [-5.835, 4.671, 11.238], [-5.838, 9.329, 11.238], [3.497, 9.335, 11.231], [-2.326, 2.32, 11.262], [-2.339, 7.006, 11.221], [-2.326, 11.663, 11.23], [-7.008, 7.011, 11.256], [2.334, 6.995, 11.22], [-4.657, 2.329, 10.098], [-4.676, 7.007, 10.092], [-4.663, 11.671, 10.092], [0.001, 2.332, 10.104], [-0.004, 7.0, 10.09], [-2.334, 1.167, 8.934], [-2.334, 5.836, 8.934], [-2.334, 10.504, 8.934], [-7.003, 5.836, 8.934], [2.334, 5.836, 8.934], [-2.334, 3.501, 8.934], [-2.334, 8.17, 8.934], [-7.003, 3.501, 8.934], [-7.003, 8.17, 8.934], [2.334, 8.17, 8.934], [-4.668, 4.668, 8.934], [-4.668, 9.337, 8.934], [0.0, 0.0, 8.934], [0.0, 4.668, 8.934], [0.0, 9.337, 8.934], [-0.0, 11.671, 7.685], [-4.668, 7.002, 7.685], [-4.668, 11.671, 7.685], [-0.0, 2.334, 7.685], [-0.0, 7.002, 7.685], [-3.548, 4.669, 6.643], [-3.548, 9.337, 6.643], [-8.217, 4.669, 6.643], [1.12, 4.669, 6.643], [1.12, 9.337, 6.643], [-1.12, 4.668, 6.643], [-1.12, 9.336, 6.643], [-5.788, 4.668, 6.643], [-5.788, 9.336, 6.643], [3.548, 9.336, 6.643], [-2.334, 2.334, 6.595], [-2.334, 7.002, 6.595], [-2.334, 11.671, 6.595], [-7.002, 7.002, 6.595], [2.334, 7.002, 6.595], [0.0, 11.671, 5.5], [-4.668, 7.002, 5.5], [-4.668, 11.671, 5.5], [0.0, 2.334, 5.5], [0.0, 7.002, 5.5], [6.414, 17.546, 15.934], [2.972, 12.052, 15.93], [0.308, 10.915, 15.504], [4.014, 16.099, 15.48], [1.514, 14.488, 15.875], [-1.142, 13.316, 15.824], [-3.618, 11.756, 15.682], [2.539, 18.589, 15.929], [0.084, 16.904, 15.411], [-2.554, 15.795, 15.992], [4.287, 9.601, 15.814], [-1.328, 19.588, 15.849], [5.432, 13.574, 15.81], [3.798, 7.599, 17.836], [4.859, 11.586, 17.929], [2.315, 10.134, 17.86], [5.924, 15.539, 17.819], [3.46, 14.119, 17.849], [0.891, 12.618, 17.853], [-1.593, 11.253, 17.8], [4.473, 18.043, 17.875], [1.997, 16.571, 17.768], [-0.49, 15.203, 17.856], [-3.065, 13.714, 17.85], [0.584, 19.101, 17.866], [-1.913, 17.714, 17.864], [6.484, 17.502, 19.874], [2.893, 12.115, 19.874], [0.379, 10.679, 19.874], [3.97, 16.066, 19.874], [1.456, 14.629, 19.874], [-1.058, 13.193, 19.874], [-3.571, 11.756, 19.874], [2.534, 18.579, 19.874], [0.02, 17.143, 19.874], [-2.494, 15.706, 19.874], [4.329, 9.602, 19.874], [-1.417, 19.657, 19.874], [5.406, 13.552, 19.874], [3.79, 7.626, 21.911], [4.868, 11.577, 21.911], [2.354, 10.14, 21.911], [5.945, 15.527, 21.911], [3.431, 14.09, 21.911], [0.918, 12.654, 21.911], [-1.596, 11.218, 21.911], [4.509, 18.041, 21.911], [1.995, 16.604, 21.911], [-0.519, 15.168, 21.911], [-3.033, 13.731, 21.911], [0.558, 19.118, 21.911], [-1.955, 17.682, 21.911]]}, "run_times": ["search of a film's placings with PET-MAD (132 atoms): 54 s on 16 vCPUs (AMD EPYC).", "r²SCAN+rVV10 relaxation of a slab, 5 runs (52 to 132 atoms): 40 to 638 s each on 16 vCPUs (AMD EPYC, Intel Xeon)."]}